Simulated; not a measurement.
{"formula": "NiGa2Al6", "space_group": "P-62m", "property": "optical response and colour of a metal", "method": {"name": "r²SCAN", "program": "dft", "known_error": "In our tests on 21 metals, its reflectance near 633 nm missed the measured one by 4 percentage points in the median, but by 19 to 28 in copper, TiN and AuAl₂, and in an earlier test by 38 in VN."}, "notes": ["The spectrum is that of independent particles, without local fields or spin–orbit coupling. The free electrons' damping isn't calculated, but taken as 0.1 eV. The transitions between bands are smeared by 0.1 eV, and their lifetimes, which would smooth peaks and dips, are left out.", "A reflectance is a flat surface's at normal incidence, and the colour is that of its mirror reflection in daylight. They and ε are means over polarisations. The film is free-standing and has that mean ε, and the sunlight is AM1.5G. The sphere is far smaller than the wavelength, and a value for a range is a mean over photon energy. The dip is the lowest clear local minimum from 390 to 750 nm, and its place is only rough.", "The lowest plasmon is taken as the first energy at which ε₁ rises through zero with an ε₂ under 2, or under 5 if that zero is sharp. The strongest peak of energy loss can lie far higher. Over 8 eV ε₁ often grazes zero, so the plasmon can be many eV wide, and another zero could have counted. Its energy hasn't been tested against measurement."], "values": {"unscreened_plasma_energy_of_free_electrons_eV": 6.63, "least_unscreened_plasma_energy_over_polarisations_eV": 5.32, "polarisation_of_plasmon_and_onset": "along c", "lowest_plasmon_eV": 15.97, "interband_onset_eV": null, "reflectance_percent": {"450 nm": 74, "550 nm": 70, "633 nm": 75, "650 nm": 75}, "permittivity_at_633_nm": {"ε1": -18, "ε2": 45}, "dip_in_reflectance": {"wavelength_nm": 510, "reflectance_percent": 69}, "interband_ε2": {"0.5 eV": 55, "0.75 eV": 52, "1 eV": 52, "1.25 eV": 42, "1.5 eV": 52, "2 eV": 41, "3 eV": 24, "5 eV": 4.1}, "plasmonic_quality_−ε1/ε2_at_633_nm": 0.41, "colour_CIELAB": {"L*": 87, "a*": 3, "b*": -2, "C*": 4}, "sunlight_absorbed_by_an_opaque_piece_percent": 27, "daylight_through_a_10_nm_film_percent": 8, "width_of_hyperbolic_range_eV": 0.0, "absorption_of_a_small_sphere_in_water_um2_per_um3": {"400 to 700 nm": 6.3, "700 to 1350 nm": 2.3}, "mean_interband_ε2_from_800_to_2500_nm": 49}, "structure": {"cell": {"a": 6.667, "c": 3.697}, "sites": [["Ni", "1a", 0, 0, 0], ["Ga", "2d", "1/3", "2/3", 0.5], ["Al", "3f", 0.3689, 0, 0], ["Al", "3g", 0.7567, 0, 0.5]], "relaxed_in": "r²SCAN", "starting_structure": "a calculated one from the Alexandria database"}, "ground_state": {"method": "r²SCAN", "program": "dft", "energy_above_hull_meV_per_atom": 34, "magnetic_order": "none"}, "notes_on_the_results": {"notes": ["The free electrons' plasma energy is 6.63 eV (5.3 across c and 8.7 along c). The plasmon is given for light polarised along c, where the crystal conducts best. With the transitions between bands, the lowest plasmon lies at 15.97 eV, where that polarisation's ε₁ rises through zero and ε₂, with the free electrons' part, is 0.20.", "Up to 8 eV, the mean ε₂ of the transitions between bands has local peaks of 52 at 0.6 eV and 61 at 1.7 eV. For light polarised along c, the ε₂ of the transitions between bands is already over 1 at 0.3 eV, the lowest energy that is looked at, so no onset is given. A clear window, in which it stays under 1 just above the plasmon, is looked for only where the plasmon lies under 5 eV.", "At 633 nm, depending on the polarisation, it reflects 72% across c and 79% along c, a contrast of 6 points by the unrounded values.", "The absorption of a small sphere of it in water has no strong, clear peak between 0.5 and 5 eV, but rises to 45 μm² per μm³ by 5 eV. The sphere's plasmon needs ε₁ near −3.5 and a small ε₂.", "From 0.76 eV to 1.76 eV, ε₁ is negative for one polarisation and positive for another. But to count as hyperbolic it has to be larger in size than ε₂ in both, and no such range is 0.05 eV wide. Within that stretch it comes nearest at 1.40 eV, where ε is 22 + 47i across c and −20 + 43i along c."]}, "run_times": {"this_property": ["r²SCAN single point with independent-particle optics (9 atoms, 588 k-points, 82 bands, k·p interpolation between the k-points): 70 s on 4 vCPUs (AMD EPYC)."]}}